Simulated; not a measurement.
{"formula": "CoRh2Te2", "space_group": "Ibam", "property": "orbital make-up of the electronic states", "method": {"name": "r²SCAN, with Löwdin's projections of the states", "program": "our DFT code", "known_error": "In our tests on 61 crystals, our DFT code and VASP agreed within 0.05 eV on a centre and 1 point on a share nine times in ten, but another choice of orbitals often changes a share by 10 to 60% of itself, and typically moves a centre by 0.1 eV, or by 0.3 for an early metal's d and 0.7 for a metal's p."}, "notes": ["Our DFT code projects the states on free atoms' orbitals, made orthogonal by Löwdin's method, and our own script averages over energy, so counts and shares are approximate.", "A shell's centre is the mean energy of the middle 80% of its filled states, over all its element's atoms, and its marks are the means around their 10% and 90% points. Its count includes its share of the bonds, so a formally empty shell has one too.", "Energies are from the Fermi level, and states are counted down to −12 eV, or −17 for Te 5s and Te 5p. A shell may have gaps between its marks, so its centre is a mean and needn't be a level. Weight in a distant band can pull a mark far out, and the centre too.", "Densities of states are of both spins, and are converged to about 5%, except beside narrow peaks and in dips. Those at the Fermi level are averaged over about 0.1 eV, so beside a steep edge they take in its tail.", "The rest of the states lies in shells that aren't named, such as most elements' outer s, or in no orbital, as between the atoms. Most metals' empty p shells aren't projected on, so their neighbours' counts and shares take in part of that weight.", "These states are calculated without spin–orbit coupling, which would split Te 5p.", "The remaining notes are on the crystal's structure and ground state.", "r²SCAN can give a metal moments that are too large, or that the real one lacks, and can choose the wrong order.", "r²SCAN puts the magnetic metals Cr, Fe and Co too low in energy beside many of their compounds, so this crystal's energy above the hull may be too high."], "values": {"filled_shells": {"Co 3d": {"electrons_per_atom": 7.9, "centre_eV": -1.92, "lower_mark_eV": -4.1, "upper_mark_eV": -0.5}, "Rh 4d": {"electrons_per_atom": 8.4, "centre_eV": -2.43, "lower_mark_eV": -4.9, "upper_mark_eV": -0.8}, "Te 5s": {"electrons_per_atom": 1.7, "centre_eV": -12.61, "lower_mark_eV": -13.6, "upper_mark_eV": -6.8}, "Te 5p": {"electrons_per_atom": 4.0, "centre_eV": -4.9, "lower_mark_eV": -6.8, "upper_mark_eV": -1.6}}, "states_at_the_fermi_level_per_eV_per_atom": 0.6, "mean_states_per_eV_per_atom_in_ranges_from_the_fermi_level": {"−1.5 to 0 eV": 1.23, "−0.3 to 0 eV": 0.62, "0 to 0.3 eV": 0.58, "0 to 1.5 eV": 0.53}, "shares_at_the_fermi_level_percent": {"Rh 4d": 47, "Co 3d": 27, "Te 5p": 17, "Te 5s": 3, "the rest": 6}, "states_at_the_fermi_level_per_eV_per_atom_of_its_element": {"Co 3d": 0.82, "Rh 4d": 0.7, "Te 5s": 0.039, "Te 5p": 0.26}}, "structure": {"cell": {"a": 6.216, "b": 10.905, "c": 5.117}, "sites": [["Co", "4a", 0, 0, 0.25], ["Rh", "8j", 0.1387, 0.3941, 0], ["Te", "8j", 0.2307, 0.1481, 0]], "relaxed_in": "r²SCAN", "starting_structure": "a calculated one from the Alexandria database"}, "ground_state": {"method": "r²SCAN", "program": "our DFT code", "energy_above_hull_meV_per_atom": 149, "magnetic_order": "antiferromagnetic"}, "notes_on_the_results": {"notes": ["Within 1.5 eV of the Fermi level the density of states, per eV and atom and averaged over about 0.1 eV, is highest (2.15) at the lower end of that range. Within 1.5 eV of the Fermi level it is lowest (0.39) at +0.55 eV."]}, "run_times": {"this_property": ["Our DFT code, r²SCAN single point with density of states (20 atoms, 168 k-points, 858-point k-mesh for the density of states, spin-polarised): 2.0 min on 16 vCPUs (AMD EPYC)."]}}